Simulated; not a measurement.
{"formula": "In2TeSe2", "space_group": "I4_1md", "property": "point defect", "of": {"defect": "Co on In's site"}, "method": {"name": "r²SCAN+rVV10 supercell at one k-point, searched from several starting structures in PBEsol, corrected for its size, and set against HSE06's band edges", "program": "VASP 6.6.1, with our DFT code for the band edges and the permittivity, and pydefect 0.10.1 for the correction", "known_error": "Twenty-nine levels of Ti to Cu, nearly all in tetrahedral semiconductors, were 0.2 eV from measured ones on average, but both in gaps of over 3.5 eV were 0.8 too high; formation energies were 0.5 eV off for Schottky and Frenkel pairs, nearly all in halides, and a like calculation of neutral oxygen vacancies was 0.8 eV off."}, "notes": ["Charges from +2 to −4 were calculated, in a supercell of 50 atoms whose images lie 11.4 Å apart. There, at one mean-value k-point, away from Γ, VASP relaxed 41 defect structures with PBEsol, and then, with r²SCAN+rVV10, the best at each charge that the defect held. A relaxation stops, often at its first step in the second functional, once it is predicted to gain under 4 meV more in the first or 8 meV in the second, and that gain is counted. One that runs out of steps may have up to 50 meV left. The size correction (after Kumagai and Oba) uses a static permittivity of 7.5 to 9.4 by axis.", "An electron that might trap itself beside it wasn't sought. Only the nearest neighbours are listed, so longer bonds may be left out.", "The remaining notes are on the crystal's structure and ground state.", "The gap in r²SCAN+rVV10 is typically 20 to 30% too narrow, by our tests.", "With spin–orbit coupling a gap in r²SCAN+rVV10 is usually too narrow, so it needn't be nearer the real one than the gap without."], "caution": "Some of these results are doubtful; see the notes after them.", "values": {"host_band_gap_eV": 2.2, "stable_charges": [0, -1], "transition_levels": [{"charges": "0/-1", "above_valence_band_eV": 0.73, "below_conduction_band_eV": 1.47}], "formation_energy_with_fermi_level_at_valence_band_top_eV": {"+2": 1.75, "+1": 1.41, "0": 1.37, "-1": 2.1, "-2": 4.65}, "formation_energy_with_fermi_level_in_mid_gap_eV": 1.0, "growth_for_these_energies": {"favours_the_defect": "most", "chemical_potentials_from_elements_at_0_K_eV": {"Co": -0.03, "In": -0.64}, "in_equilibrium_with": ["the phases into which the crystal would decompose, in its place", "solid In₂Te₃ from our own calculations", "solid CoTe₂ from the Materials Project", "solid In₇Te₁₀ from the Materials Project"]}, "unpaired_electrons": {"0": null, "-1": 3}, "capture_of_a_carrier": {"charge_before": 0, "captures": "electron", "zero_phonon_line_eV": 1.47, "relaxation_energy_eV": 0.17, "mean_phonon_energy_meV": 24, "huang_rhys_factor": 7.2, "classical_barrier_to_nonradiative_capture_eV": 2.51, "emission_peak_if_radiative_eV": 1.3, "emission_width_at_300_K_eV": 0.23}}, "structure": {"cell": {"a": 7.698, "c": 11.441}, "sites": [["In", "8b", 0, 0.2301, 0], ["Te", "4a", 0, 0, 0.5944], ["Se", "8b", 0, 0.2458, 0.2265]], "relaxed_in": "r²SCAN+rVV10", "starting_structure": "a calculated one, made by putting other elements into a structure from the Materials Project or the Crystallography Open Database and relaxing it with the learned potential PET-OMat"}, "ground_state": {"method": "r²SCAN+rVV10", "program": "our DFT code", "energy_above_hull_meV_per_atom": 9, "magnetic_order": "none"}, "notes_on_the_results": {"notes": ["Aligned by the mean electrostatic potential, HSE06's valence-band top lies 0.25 eV below r²SCAN+rVV10's, and its conduction-band bottom 0.20 eV above r²SCAN+rVV10's, whose gap is 1.76 eV with the supercell's settings. These values leave out spin–orbit coupling, which narrows the ground state's gap by 0.16 eV. Unless it is said below, a deep level stays put while those edges move, so its depth changes by that edge's shift.", "No positive state was found to be stable in the gap (though the crossing (+1/0) lies only 0.04 eV inside the valence band).", "At a charge of 0, with four unpaired electrons and 75% of the atoms' spin on one Co, it has 3 Se at 2.38 to 2.44 Å and 1 Te at 2.53 Å, where In had 3 Se at 2.59 to 2.65 Å and 1 Te at 2.74 Å. At a charge of −1, with three unpaired electrons and 89% of the atoms' spin on one Co, it has 3 Se at 2.42 to 2.46 Å and 1 Te at 2.62 Å, where In had 3 Se at 2.59 to 2.65 Å and 1 Te at 2.74 Å.", "These energies put the crystal 9 meV per atom above its competing phases of other formulas, which is within the functional's error, so it is taken as level with them, which narrows the chemical potentials' range or fixes them.", "At a charge of 0 the defect can capture an electron from the conduction-band bottom, which frees 1.47 eV. The atoms then move, by 2.9 amu^½ Å in mass-weighted distance, and give 0.17 eV to phonons, so the emission peaks at 1.30 eV. Of that relaxation, 0.08 eV is the correction for the cell's size, mostly for the ions' polarisation beyond it. The motion and its forces are only those within the cell. By the forces that set off that motion, the phonons' mean energy is 24 meV, and so the Huang–Rhys factor is 7.2. That makes the band 0.15 eV wide at half its height in the cold, and 0.23 eV at 300 K. The two states' parabolas cross 2.5 eV up, which is the classical barrier to capture without light. Any error in HSE06's gap passes into these energies. Stiff modes rule the phonons' mean energy, so the Huang–Rhys factor is a lower bound. This isn't the light of a transition within Co's own d or f shells, which wasn't calculated. In our tests in GaN, this method's emission peaks were 0.15 to 0.9 eV too low.", "At a charge of −3 and −4 at least one starting structure didn't settle, or rearranged the whole cell, and is left out. Where Co has a partly filled d or f shell, its levels are less sure, since r²SCAN misplaces such a shell. The spin isn't settled, since with two unpaired electrons the charge of 0 lies only about 0.03 eV higher than with four.", "With the Fermi level at the valence-band top, the formation energy is 7.96 eV at a charge of −3 and 10.73 eV at −4. By these runs those charges are never stable, and in a larger cell the defect may not keep them.", "With the Fermi level less than 0.11 eV below the conduction-band bottom its energy is below zero, so it would form until it had pushed the Fermi level back."]}, "run_times": {"this_property": ["Our DFT code, r²SCAN single point, 2 runs (10 atoms): 5 s (3×3×3 k-mesh) and 22 s (5×5×5 k-mesh) on 4 vCPUs.", "Our DFT code, r²SCAN single point with band energies (10 atoms, 3×3×3 k-mesh, bands at 42 k-points): 10 s on 16 vCPUs (Intel Xeon).", "Our DFT code, r²SCAN single point with band energies, 2 runs (10 atoms): 6 s (3×3×3 k-mesh, bands at 3 k-points) and 13 s (75 k-points, bands at 4 k-points) on 4 vCPUs.", "Our DFT code, HSE06 single point with band energies (10 atoms, 3×3×3 k-mesh, bands at 1 k-point): 40 s on 16 vCPUs (Intel Xeon).", "Our DFT code, r²SCAN DFPT Γ-point phonons, permittivity and Born charges with their ground state (10 atoms, 75 k-points, further k-points of its own for the field's response): 46 s on 16 vCPUs (AMD EPYC).", "pydefect, finite-size charge corrections, 48 runs: 2 to 4 s each on 4 vCPUs, summing to 2.0 min.", "Its runs, timed or not, include those on the perfect crystal, and any on an element, but not those behind its hull of competing phases."]}}